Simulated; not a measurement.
{"formula": "SrUHfS6", "space_group": "P-31c", "property": "Bader charges", "method": {"name": "r²SCAN+rVV10, with Bader's analysis of the density", "program": "our DFT code", "known_error": "In our tests on over 100 crystals, our DFT code's and VASP's mean charges of an element differed by 0.01 e in the median, and by about 0.3 e at most, in perchlorates, where our DFT code's match a calculation with all the electrons."}, "notes": ["A Bader charge is not an oxidation state: in a salt it's usually smaller, and in an alloy it also counts how the atoms share the space.", "Our own script averages the atoms' charges, and gives any maximum of the density on a bond between two like atoms of a non-metal or metalloid to those atoms.", "The values leave out spin–orbit coupling.", "The remaining notes are on the crystal's structure and ground state.", "The gap in r²SCAN+rVV10 is typically 20 to 30% too narrow, by our tests.", "With spin–orbit coupling a gap in r²SCAN+rVV10 is usually too narrow, so it needn't be nearer the real one than the gap without."], "structure": {"cell": {"a": 6.587, "c": 12.556}, "sites": [["Sr", "2b", 0, 0, 0], ["U", "2c", "1/3", "2/3", 0.25], ["Hf", "2d", "2/3", "1/3", 0.25], ["S", "12i", 0.0018, 0.3765, 0.6332]], "relaxed_in": "r²SCAN+rVV10", "starting_structure": "a calculated one from the Alexandria database"}, "values": {"mean_charges_e": {"Sr": 1.6, "U": 2.2, "Hf": 2.25, "S": -1.01}, "mean_basin_volumes_Å3": {"Sr": 19.7, "U": 17.3, "Hf": 12.2, "S": 31.1}}, "ground_state": {"method": "r²SCAN+rVV10", "program": "our DFT code", "energy_above_hull_meV_per_atom": 94, "magnetic_order": "none"}, "run_times": {"this_property": ["Our DFT code, r²SCAN+rVV10 single point with Bader charges (18 atoms, 108 k-points): 16 s on 16 vCPUs (Intel Xeon)."]}}